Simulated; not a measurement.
{"formula": "BiScS3", "space_group": "R3c", "property": "spin–orbit splittings at the band edges", "method": {"name": "r²SCAN with spin–orbit coupling", "program": "dft", "known_error": "In our tests on 11 semiconductors with no atom heavier than tellurium, r²SCAN's split-off energies were typically 5% under the measured ones (in Carrier and Wei, arXiv:cond-mat/0403409), while its gaps are usually too narrow, and its spin splittings have had only one test against measurement (Sakano et al., arXiv:1205.3005)."}, "notes": ["The bands, and so the gap, were made self-consistent with spin–orbit coupling, with no atom moved.", "Coordinates of k are in the reciprocal axes of the conventional cell.", "The remaining notes are on the crystal's structure and ground state.", "Without spin–orbit coupling, the gap in r²SCAN of a compound of Pb, Bi or Po can be far wider than the real one, as it is in PbTe and Bi₂Te₃.", "With spin–orbit coupling a gap in r²SCAN is usually too narrow, so it needn't be nearer the real one than the gap without."], "structure": {"cell": {"a": 6.83, "c": 17.834}, "sites": [["Bi", "6a", 0, 0, 0], ["Sc", "6a", 0, 0, 0.1996], ["S", "18b", 0.0614, 0.3481, 0.2727]], "relaxed_in": "r²SCAN", "starting_structure": "a calculated one, made by putting other elements into a structure from the Materials Project or the Crystallography Open Database and relaxing it with the learned potential PET-OMat"}, "values": {"r²SCAN_gap_without_the_coupling_eV": 1.89, "r²SCAN_gap_with_the_coupling_eV": 1.23, "valence_top_at": "near k = (0.23, 0.01, 0.03)", "conduction_bottom_at": "near k = (0.08, 0.1, 0.01)", "valence_spin_splitting_meV": 33, "conduction_spin_splitting_meV": 350, "conduction_spin_splitting_coefficient_α_eV_Å": 1.3}, "ground_state": {"method": "r²SCAN", "program": "dft", "energy_above_hull_meV_per_atom": 38, "magnetic_order": "none"}, "notes_on_the_results": {"notes": ["Without the coupling, neither edge is a threefold level that lies clear of the other bands, so no split-off energy is given.", "Spins at the valence edge: the band's two branches lie 33 meV apart. The edge is a valley away from the k-points at which time reversal makes them meet, so it has no linear coefficient. Of such points the band comes nearest to the edge at Γ, 235 meV lower, near which its branches part by 2αk, with α of 0.18 eV Å across [0 0 1] and next to nothing along it.", "Spins at the conduction edge: the band's two branches lie 345 meV apart. The edge lies 0.166 Å⁻¹ from Γ, where time reversal makes them meet, and 135 meV lower than the band there. Near Γ they part by 2αk, with a linear coefficient α of 1.28 eV Å across [0 0 1] and next to nothing along it. The two branches carry next to no spin. What they have is about 7% of a full spin, and its share on one axis, 50%, doesn't count."]}, "run_times": {"this_property": ["r²SCAN+SOC single point with band energies (10 atoms, 50 k-points, with a search for the band edges over many further k-points): 25 s on 16 vCPUs (Intel Xeon)."]}}